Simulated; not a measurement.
{"formula": "Ca2MgSbN", "space_group": "P4/mmm", "property": "Mössbauer parameters", "of": {"nucleus": "121Sb"}, "method": {"name": "r²SCAN", "program": "dft", "known_error": "These runs use's own PAW data, which differ from the ground state's."}, "notes": ["The parameters are for atoms at rest. Velocities are for the γ ray of 37.13 keV. The coupling is eQVzz, for the ground level's tabulated quadrupole moment Q of −543 mb (Stone, IAEA, INDC(NDS)-0833, 2021).", "Spin–orbit coupling is left out, which can move the gradients at and beside Sb. In our tests it moved some heavy elements' by next to nothing, and Bi's in Bi₂Se₃ by over half."], "caution": "The crystal's structure or ground state is in some doubt; see the notes after the results.", "values": {"sites": {"Sb": {"isomer_shift_mm_per_s": 1.61, "quadrupole_coupling_mm_per_s": 7.15, "Vzz_1e21_V_per_m2": -16.3, "asymmetry": 0, "Vzz_axis": "along c"}}}, "structure": {"cell": {"a": 4.897, "c": 4.31}, "sites": [["Ca", "2e", 0, 0.5, 0.5], ["Mg", "1a", 0, 0, 0], ["Sb", "1c", 0.5, 0.5, 0], ["N", "1b", 0, 0, 0.5]], "relaxed_in": "r²SCAN", "starting_structure": "a calculated one from the Alexandria database"}, "ground_state": {"method": "r²SCAN", "program": "dft", "energy_above_hull_meV_per_atom": 34, "magnetic_order": "none"}, "notes_on_the_results": {"notes": ["By Löwdin's projections in the DFT code, Sb's valence shell holds 1.57 s and 4.33 p electrons, of which the p orbital along the axis of Vzz holds 1.46 electrons, and the two across it 1.44 each on average. These counts move charge from anions to cations, so they compare only between sites with like neighbours, and to about 0.03 electron. In our tests an imbalance of under 0.2 electron followed the gradient poorly. In a few test crystals an s electron was worth about −19 mm/s of shift, and a p electron +1.", "The isomer shift is against InSb, from the density at the nucleus by a straight line that is fitted to the measured shifts of 16 sites. How well it ranks similar crystals hasn't been tested.", "The remaining notes are on the crystal's structure and ground state.", "The ground state's bands, in r²SCAN, touch or overlap only slightly, and that functional can close a real gap."]}, "run_times": {"this_property": ["r²SCAN single point with electric field gradients (5 atoms, 3,744 k-points): 30 s on 4 vCPUs (Intel Xeon).", "r²SCAN single point with electric field gradients on a coarser k-mesh as a check (5 atoms, 1,764 k-points): 9 s on 4 vCPUs (AMD EPYC).", "r²SCAN single point (5 atoms, 360 k-points): 7 s on 4 vCPUs (AMD EPYC).", "Together these used 3.1 vCPU-minutes."]}}